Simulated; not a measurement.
{"molecule": "AuMe(PF3)", "what": "The cross section and rate for the ionisation of methyl(trifluorophosphine)gold by electrons, with its polarisability, in the gas", "formula": "CH3AuF3P", "ligands": {"Me": "methyl", "PF3": "trifluorophosphine"}, "about": "Each species is calculated as one molecule in vacuum, in its lowest form found. Molecules are chosen to fill series, and some have never been made.", "series": ["The ions of AuMeL (L neutral), in the gas"], "method": {"structure": "The lowest form found of the neutral, a singlet, from starts that the learned potential OrbMol-v2 proposed. It was relaxed in ωB97X-D3(BJ), in PySCF.", "cross_section": "The binary-encounter-Bethe (BEB) model of Kim and Rudd (Phys. Rev. A 50, 3954), a formula with no fitted constant, on the binding and kinetic energies of Hartree–Fock orbitals from PySCF 2.15.1. Those are in def2-TZVP. The level with the largest share (99%) of the orbital that ωB97X-D3(BJ)'s ion lacks is moved to ωB97M-V's vertical ionisation energy, as is any that lies above that, and the others keep Hartree–Fock's energies, which are often too deep. The rates depend strongly on those levels, so they're rougher than the peak. It's the total over all the ions that a collision gives, but leaves out excitation followed by autoionisation. Orbitals of like energies are listed together. Atoms beyond Ne have that basis uncontracted, and SBKJC core potentials, after Huo and Kim (Chem. Phys. Lett. 319, 576). Ionisation from those cores is left out.", "on_G₀W₀'s_levels": "The same sum, on ωB97X-D3(BJ)'s orbitals in that basis, with their binding energies from PySCF's G₀W₀ (density-fitted, by analytic continuation), and with no level moved. Each estimates a band of the photoelectron spectrum, without spin–orbit coupling, though beyond about 20 eV a real band often breaks up into satellites. Levels that DFT puts deeper than 40 eV only keep DFT's energies, and are marked so. A level's make-up is Löwdin's, in the free atoms' orbitals.", "dipole_and_polarisability": "ωB97M-V without its VV10 term, in PySCF, with all electrons in x2c-TZVPPall and diffuse functions. The polarisability is the electronic part alone, from the dipole in small static fields."}, "checks_against_measurements": ["On 1 measured peak cross section of a transition metal's compound, BEB on Hartree–Fock's levels is off by 0.30 Å² (2.0%), but that is too few to judge. BEB on G₀W₀'s levels is off by 9.7%.", "The rates, and the cross sections away from the peak, aren't checked.", "On 23 measured first photoelectron bands of transition metals' compounds (mostly closed shells), G₀W₀ is off by a mean of 0.25 eV (2.6%) and at most 0.7 eV, which passes the limit of 5% that was set beforehand. Their deeper levels aren't checked.", "On 16 measured polarisabilities (of hydrides, halides, three metallocenes and OsO4), ωB97M-V is off by a mean of 0.31 Å³ (3.6%), which passes the limit of 6% that was set beforehand, as do its trends. It had no case like this one, so this counts as unchecked."], "vertical_ionisation_energy_eV": {"ωB97M-V": 9.41, "PBE0-D3(BJ)": 9.43, "r²SCAN-D4": 9.45, "B2GP-PLYP-D3(BJ)": 9.58, "CCSD(T)": 9.62}, "Hartree–Fock_orbitals_[binding_eV,kinetic_eV,electrons]": [[9.5, 29.5, 2, "moved to the ionisation energy"], [12.0, 49.7, 2], [12.8, 50.4, 4], [13.3, 69.3, 4], [14.9, 42.0, 4], [17.2, 53.1, 2], [19.2, 91.0, 2], [19.6, 88.5, 4], [20.8, 81.9, 4], [22.2, 66.4, 2], [22.7, 75.5, 4], [24.3, 34.0, 2], [26.2, 62.6, 2], [45.7, 104.6, 4], [47.2, 92.5, 2], [76.1, 68.0, 6], [128.9, 52.4, 2], [304.2, 435.9, 2], [717.8, 1013.4, 6]], "BEB_cross_section_Å²": {"10 eV": 0.0937, "12 eV": 0.424, "15 eV": 1.45, "20 eV": 3.72, "30 eV": 7.72, "50 eV": 11.6, "70 eV": 12.9, "100 eV": 13.2, "200 eV": 11.3, "500 eV": 7.12, "1000 eV": 4.45}, "its_peak": {"eV": 92, "Å²": 13.2}, "BEB_rate_coefficient_for_Maxwellian_electrons_m³_per_s": {"kT = 2 eV": {"value": 2.6e-16, "with_the_methods'_highest_and_lowest_ionisation_energies": [2.3e-16, 2.6e-16]}, "kT = 3 eV": {"value": 2.1e-15, "with_the_methods'_highest_and_lowest_ionisation_energies": [2e-15, 2.1e-15]}, "kT = 5 eV": {"value": 1.4e-14, "with_the_methods'_highest_and_lowest_ionisation_energies": [1.4e-14, 1.4e-14]}, "kT = 10 eV": {"value": 7.8e-14, "with_the_methods'_highest_and_lowest_ionisation_energies": [7.7e-14, 7.8e-14]}}, "on_G₀W₀'s_levels": {"G₀W₀_levels_[binding_eV,kinetic_eV,electrons,make-up]": [[9.4, 30.4, 2, "53% C 2p, 28% Au 6s"], [11.1, 52.0, 2, "38% Au 5d"], [11.5, 61.3, 8, "80% Au 5d"], [13.7, 38.5, 4, "39% C 2p, 35% Au 5d"], [15.4, 60.2, 2, "37% F 2p, 33% Au 5d"], [16.7, 93.1, 2, "100% F 2p"], [17.1, 88.8, 4, "96% F 2p"], [18.2, 82.1, 4, "98% F 2p"], [19.6, 60.0, 2, "67% F 2p, 21% P 3p"], [20.3, 76.2, 4, "83% F 2p"], [21.4, 35.4, 2, "51% C 2s, 39% H 1s"], [23.4, 61.8, 2, "54% F 2p, 25% P 3s"], [39.2, 105.3, 4, "88% F 2s"], [40.6, 90.0, 2, "75% F 2s"], [67.9, 68.8, 6, "100% Au 5p", "DFT's"], [116.6, 53.8, 2, "98% Au 5s", "DFT's"], [278.6, 435.6, 2, "99% C 1s", "DFT's"], [675.8, 1012.8, 6, "100% F 1s", "DFT's"]], "BEB_cross_section_Å²": {"10 eV": 0.0914, "12 eV": 0.593, "15 eV": 2.17, "20 eV": 5.03, "30 eV": 9.79, "50 eV": 14.0, "70 eV": 15.3, "100 eV": 15.5, "200 eV": 13.1, "500 eV": 8.14, "1000 eV": 5.06}, "its_peak": {"eV": 87, "Å²": 15.6}, "BEB_rate_coefficient_for_Maxwellian_electrons_m³_per_s": {"kT = 2 eV": 3.5e-16, "kT = 3 eV": 2.9e-15, "kT = 5 eV": 1.9e-14, "kT = 10 eV": 9.9e-14}, "agreement": "Its first level, at 9.41 eV, is within 1% of ωB97M-V's vertical ionisation energy without its spin–orbit shift. Its peak is 18% above that on Hartree–Fock's levels, and its rate at kT = 3 eV is 38% above theirs."}, "in_ωB97M-V": {"dipole_moment_D": 1.74, "mean_polarisability_Å³": 10.6}, "atoms_in_ωB97X-D3(BJ)_Å": "Au 0.000 0.000 0.000; C 1.798 0.216 -0.985; H 2.089 -0.718 -1.473; H 1.728 0.993 -1.751; H 2.592 0.497 -0.287; F -2.583 1.038 1.702; P -1.948 -0.224 1.054; F -2.035 -1.196 2.264; F -3.171 -0.729 0.239", "run_times": ["ωB97X-D3(BJ) relaxations of a neutral species, with its vibrations, and its single points in four functionals and with spin–orbit coupling, and its ions at that structure, its Hartree–Fock orbitals and its dipole in small fields, in PySCF (9 atoms): 593 s on 8 vCPUs (AMD EPYC).", "ωB97X-D3(BJ) single points of a neutral and its cation, with the neutral's Hartree–Fock orbitals and G0W0 levels, in PySCF (9 atoms): 95 s on 8 vCPUs (Intel Xeon)."]}